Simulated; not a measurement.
{"formula": "MnScInS3", "space_group": "Cmcm", "property": "refractive index and optical absorption", "method": {"name": "r²SCAN by independent particles, moved to HSE06's gap, without excitons, local fields, phonons or spin–orbit coupling", "program": "dft", "known_error": "We have no test on magnets, and in our tests on 54 other crystals with direct gaps over 1.2 eV, it missed the refractive index measured below the gap by 3% on average."}, "notes": ["In a magnet one shift for all transitions is crude, and those within an ion's own shell, which colour many such crystals, are missing. Its magnetic order, with its orbitals, has less symmetry than the given structure, and so adds to any difference between polarisations. Domains, or warmth, would average that part out.", "Spin–orbit coupling, which is left out, may change the gap and this spectrum.", "The onsets share the error of HSE06's gap. In our tests on eight chalcogenides of divalent manganese, HSE06 missed the measured gap by 0.3 eV on average, and was about 1 eV too narrow in the one oxide.", "The remaining notes are on the crystal's structure and ground state.", "r²SCAN can choose the wrong magnetic order, or give one to a crystal that really has none."], "caution": "Some of these results are doubtful; see the notes after them.", "structure": {"cell": {"a": 3.764, "b": 13.744, "c": 10.255}, "sites": [["Mn", "4c", 0, 0.4275, 0.25], ["Sc", "4a", 0, 0, 0], ["In", "4c", 0, 0.7163, 0.25], ["S", "4c", 0, 0.0414, 0.25], ["S", "8f", 0, 0.373, 0.0347]], "relaxed_in": "r²SCAN", "starting_structure": "a calculated one from the Alexandria database"}, "values": {"refractive_index_at_long_wavelengths": 2.82, "electronic_permittivity": 7.96, "refractive_index_at_589_nm": 3.26, "refractive_index_at_589_nm_by_polarisation": {"along a": 3.28, "along b": 3.28, "along c": 3.22}, "birefringence_at_long_wavelengths": 0.032, "birefringence_at_589_nm": 0.093, "abbe_number": null, "onset_of_direct_absorption_at_1_per_μm_eV": 2.24, "onset_above_band_gap_eV": 0.59, "onset_of_direct_absorption_at_10_per_μm_eV": 2.62, "direct_absorption_at_589_nm_per_μm": 0.076, "efficiency_of_an_ideal_solar_cell_0.5_μm_thick_by_direct_absorption_percent": 12.7}, "ground_state": {"method": "r²SCAN", "program": "dft", "energy_above_hull_meV_per_atom": 93, "magnetic_order": "antiferromagnetic"}, "notes_on_the_results": {"notes": ["Every transition is moved up by 0.88 eV, which makes the least direct gap 2.02 eV, as in HSE06. The band gap in HSE06 is 1.65 eV, and without phonons nothing is absorbed between the two.", "The transition across r²SCAN's least direct gap is forbidden or nearly so: its Kane energy 2|p|²/m is under 0.01 eV. The first transition at that point whose mean Kane energy is 1 eV or more lies 1.25 eV higher.", "Some polarisation reaches 1 per μm at 2.19 eV, and at 2.30 eV all of them do, a spread of 0.11 eV. By axis, it is first reached at 2.27 eV along a, 2.28 eV along b and 2.19 eV along c.", "Up to 9 eV, the mean ε₂, smoothed by 0.1 eV, has peaks of 12 at 3.8 eV and 9.1 at 5.7 eV.", "Light of 589 nm lies above the direct gap, so the index there is the real part of a complex one, which we haven't tested and which can change fast with the wavelength. The mean index rises by 0.4176 from 656 to 486 nm, for an Abbe number of 5.4, which doesn't count, since the crystal absorbs at or near those wavelengths.", "Sunlight (AM1.5G) offers 24.1 mA/cm² above the band gap of 1.65 eV, of which a film 500 nm thick on a mirror, with no reflection at its front, absorbs 10.4 by direct transitions. With only the radiative loss of a perfect absorber with that gap, a film's efficiency would be 12.7%. With so indirect a gap a real film also absorbs with a phonon's help, as silicon does, and could be far more efficient.", "The order of its spins splits polarisations that the given structure makes alike, so the spread of the onsets is unsure, and the birefringence may owe something to that order.", "The remaining notes are on the crystal's structure and ground state.", "Without a U, the gap in r²SCAN of a compound with moments on an open d shell can be several times too narrow."]}, "run_times": {"this_property": ["HSE06 single point with band energies (24 atoms, 12 k-points, bands at 10 k-points, spin-polarised): 98 s on 16 vCPUs (AMD EPYC).", "r²SCAN single point with independent-particle optics, 2 runs (24 atoms, 90 k-points, spin-polarised): 47 s (1 k-point for the optics, 75 empty bands) and 46 min (140 empty bands, k·p interpolation between the k-points) on 16 vCPUs (AMD EPYC).", "Together these used 13 vCPU-hours."]}}